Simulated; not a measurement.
{"series": "Ions by the loss of OMe from In(OMe)ₙ, in the gas", "what_changes": "the number of OMe ligands, n", "about": "These values are gathered from the members' own records, and the series may have further members that aren't given here. A pair of members is compared in the methods that have both. The methods disagree on it if two put it in opposite orders, each by more than any stated margin, and it's otherwise too close to tell if one is within that margin. Signs are counted likewise. A percentage is null where the mean size is within the margin. Agreement between methods doesn't show that they're right.", "quantities": [{"quantity": "the threshold at 0 K of dissociative attachment, with the electron on what is lost, in eV", "methods_and_checks": ["A threshold is the least energy that an electron has to bring for the parts at rest, with no barrier or resonance calculated, and a negative one means that the step gives out energy. Single points in PySCF, in a triple-zeta basis with diffuse functions (quadruple zeta for CCSD(T)), on ωB97X-D3(BJ) structures, with a shared spin–orbit shift and, unless the value is vertical, zero-point energy. A member may never have been made. Each ion has the lowest form that any start reached. Other isomers weren't searched for, and may lie lower. Thresholds of attachment aren't checked against measurements."], "members": [{"member": "e⁻ + In(OMe) → In + OCH3⁻", "ωB97M-V": 1.89, "PBE0-D3(BJ)": 1.86, "r²SCAN-D4": 1.89, "B2GP-PLYP-D3(BJ)": 1.98, "CCSD(T)": 1.93}, {"member": "e⁻ + In(OMe)2 → In(OMe) + OCH3⁻", "ωB97M-V": -0.4, "PBE0-D3(BJ)": -0.32, "r²SCAN-D4": -0.2, "B2GP-PLYP-D3(BJ)": -0.41, "CCSD(T)": -0.42}, {"member": "e⁻ + In(OMe)3 → In(OMe)2 + OCH3⁻", "ωB97M-V": 1.33, "PBE0-D3(BJ)": 1.19, "r²SCAN-D4": 1.11, "B2GP-PLYP-D3(BJ)": 1.33, "CCSD(T)": 1.43}], "agreement": {"margin": 0.05, "all methods": {"on_each_member's_sign": {"agree": 3, "disagree": 0}, "on_each_pair's_order": {"agree": 3, "disagree": 0}}, "PBE0-D3(BJ) against ωB97M-V": {"on_each_member's_sign": {"agree": 3, "disagree": 0}, "on_each_pair's_order": {"agree": 3, "disagree": 0}, "mean_difference": -0.03, "mean_absolute_difference_as_percent_of_the_mean_size": 6.9, "mean_absolute_difference_in_changes_between_members_as_percent_of_their_mean_size": 9.6}, "r²SCAN-D4 against ωB97M-V": {"on_each_member's_sign": {"agree": 3, "disagree": 0}, "on_each_pair's_order": {"agree": 3, "disagree": 0}, "mean_difference": -0.00667, "mean_absolute_difference_as_percent_of_the_mean_size": 11.6, "mean_absolute_difference_in_changes_between_members_as_percent_of_their_mean_size": 18.3}, "B2GP-PLYP-D3(BJ) against ωB97M-V": {"on_each_member's_sign": {"agree": 3, "disagree": 0}, "on_each_pair's_order": {"agree": 3, "disagree": 0}, "mean_difference": 0.0267, "mean_absolute_difference_as_percent_of_the_mean_size": 2.8, "mean_absolute_difference_in_changes_between_members_as_percent_of_their_mean_size": 4.4}, "CCSD(T) against ωB97M-V": {"on_each_member's_sign": {"agree": 3, "disagree": 0}, "on_each_pair's_order": {"agree": 3, "disagree": 0}, "mean_difference": 0.04, "mean_absolute_difference_as_percent_of_the_mean_size": 4.4, "mean_absolute_difference_in_changes_between_members_as_percent_of_their_mean_size": 5.2}}}, {"quantity": "the threshold at 0 K of dissociative ionisation, in eV", "methods_and_checks": ["A threshold is the least energy that an electron has to bring for the parts at rest, with no barrier or resonance calculated, and a negative one means that the step gives out energy. Single points in PySCF, in a triple-zeta basis with diffuse functions (quadruple zeta for CCSD(T)), on ωB97X-D3(BJ) structures, with a shared spin–orbit shift and, unless the value is vertical, zero-point energy. A member may never have been made. Each ion has the lowest form that any start reached. Other isomers weren't searched for, and may lie lower. The check that follows covers only the members that are marked as within it. On 16 measured thresholds of dissociative ionisation (of halomethanes, three hydrides and three carbonyls), ωB97M-V is off by a mean of 0.25 eV (2.1%), which passes the limit of 3% that was set beforehand, as do its trends."], "members": [{"member": "e⁻ + In(OMe) → In⁺ + OCH3 + 2 e⁻", "ωB97M-V": 9.11, "PBE0-D3(BJ)": 9.05, "r²SCAN-D4": 9.19, "B2GP-PLYP-D3(BJ)": 9.21, "CCSD(T)": 9.22}, {"member": "e⁻ + In(OMe)2 → In(OMe)⁺ + OCH3 + 2 e⁻", "ωB97M-V": 9.31, "PBE0-D3(BJ)": 9.21, "r²SCAN-D4": 9.43, "B2GP-PLYP-D3(BJ)": 9.42, "CCSD(T)": 9.51}, {"member": "e⁻ + In(OMe)3 → In(OMe)2⁺ + OCH3 + 2 e⁻", "ωB97M-V": 10.22, "PBE0-D3(BJ)": 10.01, "r²SCAN-D4": 10.01, "B2GP-PLYP-D3(BJ)": 10.2, "CCSD(T)": 10.36}], "agreement": {"margin": 0.05, "all methods": {"on_each_member's_sign": {"agree": 3, "disagree": 0}, "on_each_pair's_order": {"agree": 3, "disagree": 0}}, "PBE0-D3(BJ) against ωB97M-V": {"on_each_member's_sign": {"agree": 3, "disagree": 0}, "on_each_pair's_order": {"agree": 3, "disagree": 0}, "mean_difference": -0.123, "mean_absolute_difference_as_percent_of_the_mean_size": 1.3, "mean_absolute_difference_in_changes_between_members_as_percent_of_their_mean_size": 13.5}, "r²SCAN-D4 against ωB97M-V": {"on_each_member's_sign": {"agree": 3, "disagree": 0}, "on_each_pair's_order": {"agree": 3, "disagree": 0}, "mean_difference": -0.00333, "mean_absolute_difference_as_percent_of_the_mean_size": 1.4, "mean_absolute_difference_in_changes_between_members_as_percent_of_their_mean_size": 29.7}, "B2GP-PLYP-D3(BJ) against ωB97M-V": {"on_each_member's_sign": {"agree": 3, "disagree": 0}, "on_each_pair's_order": {"agree": 3, "disagree": 0}, "mean_difference": 0.0633, "mean_absolute_difference_as_percent_of_the_mean_size": 0.8, "mean_absolute_difference_in_changes_between_members_as_percent_of_their_mean_size": 11.7}, "CCSD(T) against ωB97M-V": {"on_each_member's_sign": {"agree": 3, "disagree": 0}, "on_each_pair's_order": {"agree": 3, "disagree": 0}, "mean_difference": 0.15, "mean_absolute_difference_as_percent_of_the_mean_size": 1.6, "mean_absolute_difference_in_changes_between_members_as_percent_of_their_mean_size": 8.1}}}, {"quantity": "the threshold at 0 K of dissociative attachment, with the electron on what remains, in eV", "methods_and_checks": ["A threshold is the least energy that an electron has to bring for the parts at rest, with no barrier or resonance calculated, and a negative one means that the step gives out energy. Single points in PySCF, in a triple-zeta basis with diffuse functions (quadruple zeta for CCSD(T)), on ωB97X-D3(BJ) structures, with a shared spin–orbit shift and, unless the value is vertical, zero-point energy. A member may never have been made. Each ion has the lowest form that any start reached. Other isomers weren't searched for, and may lie lower. Thresholds of attachment aren't checked against measurements."], "members": [{"member": "e⁻ + In(OMe) → In⁻ + OCH3", "note": "One determinant may give only part of the spin–orbit lowering of the free In⁻, so thresholds that produce it may be too high.", "ωB97M-V": 3.11, "PBE0-D3(BJ)": 2.86, "r²SCAN-D4": 2.83, "B2GP-PLYP-D3(BJ)": 3.25, "CCSD(T)": 3.17}, {"member": "e⁻ + In(OMe)2 → In(OMe)⁻ + OCH3", "ωB97M-V": 0.95, "PBE0-D3(BJ)": 0.83, "r²SCAN-D4": 0.91, "B2GP-PLYP-D3(BJ)": 1.0, "CCSD(T)": 0.99}, {"member": "e⁻ + In(OMe)3 → In(OMe)2⁻ + OCH3", "ωB97M-V": 0.21, "PBE0-D3(BJ)": 0.12, "r²SCAN-D4": 0.08, "B2GP-PLYP-D3(BJ)": 0.27, "CCSD(T)": 0.34}], "agreement": {"margin": 0.05, "all methods": {"on_each_member's_sign": {"agree": 3, "disagree": 0}, "on_each_pair's_order": {"agree": 3, "disagree": 0}}, "PBE0-D3(BJ) against ωB97M-V": {"on_each_member's_sign": {"agree": 3, "disagree": 0}, "on_each_pair's_order": {"agree": 3, "disagree": 0}, "mean_difference": -0.153, "mean_absolute_difference_as_percent_of_the_mean_size": 10.8, "mean_absolute_difference_in_changes_between_members_as_percent_of_their_mean_size": 5.5}, "r²SCAN-D4 against ωB97M-V": {"on_each_member's_sign": {"agree": 3, "disagree": 0}, "on_each_pair's_order": {"agree": 3, "disagree": 0}, "mean_difference": -0.15, "mean_absolute_difference_as_percent_of_the_mean_size": 10.5, "mean_absolute_difference_in_changes_between_members_as_percent_of_their_mean_size": 8.3}, "B2GP-PLYP-D3(BJ) against ωB97M-V": {"on_each_member's_sign": {"agree": 3, "disagree": 0}, "on_each_pair's_order": {"agree": 3, "disagree": 0}, "mean_difference": 0.0833, "mean_absolute_difference_as_percent_of_the_mean_size": 5.9, "mean_absolute_difference_in_changes_between_members_as_percent_of_their_mean_size": 3.1}, "CCSD(T) against ωB97M-V": {"on_each_member's_sign": {"agree": 3, "disagree": 0}, "on_each_pair's_order": {"agree": 3, "disagree": 0}, "mean_difference": 0.0767, "mean_absolute_difference_as_percent_of_the_mean_size": 5.4, "mean_absolute_difference_in_changes_between_members_as_percent_of_their_mean_size": 3.1}}}]}